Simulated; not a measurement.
{"formula": "SrS3O9", "space_group": "P2_1", "property": "electric field gradients and quadrupole couplings", "method": {"name": "r²SCAN", "program": "dft", "known_error": "In our tests on 74 crystals, 83 quadrupole couplings of various elements lay typically 10% from the measured ones, and within 25% four times in five, though small ones can be far off."}, "notes": ["The gradients are for atoms at rest. Vzz is the tensor's principal value of largest size. A coupling is the size of eQVzz/h, for the isotope's tabulated quadrupole moment Q (Stone, IAEA, INDC(NDS)-0833, 2021). A site's number counts its element's sites in the structure's order.", "The remaining notes are on the crystal's structure and ground state.", "The gap in r²SCAN is typically 20 to 30% too narrow, by our tests."], "caution": "The crystal's structure or ground state is in some doubt; see the notes after the results.", "structure": {"cell": {"a": 7.148, "b": 7.63, "c": 8.639, "beta": 125.76}, "sites": [["Sr", "2a", 0.072, 0, 0.3409], ["S", "2a", 0.055, 1.0012, 0.7429], ["S", "2a", 0.3063, 0.3975, 0.2221], ["S", "2a", 0.4626, 0.8457, 0.178], ["O", "2a", 0.0729, 0.8232, 0.6951], ["O", "2a", 0.2013, 0.5246, 0.3095], ["O", "2a", 0.1754, 0.4395, 1.0213], ["O", "2a", 0.0475, 0.1339, 0.6187], ["O", "2a", 0.2781, 0.2213, 0.2657], ["O", "2a", 0.2167, 1.0451, 0.9436], ["O", "2a", 0.3544, 0.854, 0.2761], ["O", "2a", 0.335, 0.4553, 0.7405], ["O", "2a", 0.5417, 0.46, 0.332]], "relaxed_in": "r²SCAN", "starting_structure": "a calculated one from the Alexandria database"}, "values": {"sites": {"Sr": {"Vzz_1e21_V_per_m2": 3.72, "asymmetry": 0.73, "isotope": "87Sr", "quadrupole_coupling_size_MHz": 27.4, "highest_NQR_line_MHz": 4.37}, "S1": {"Vzz_1e21_V_per_m2": 7.08, "asymmetry": 0.11, "isotope": "33S", "quadrupole_coupling_size_MHz": 11.9, "highest_NQR_line_MHz": 5.95}, "S2": {"Vzz_1e21_V_per_m2": 8.02, "asymmetry": 0.06, "isotope": "33S", "quadrupole_coupling_size_MHz": 13.5, "highest_NQR_line_MHz": 6.73}, "S3": {"Vzz_1e21_V_per_m2": -18.3, "asymmetry": 0.7, "isotope": "33S", "quadrupole_coupling_size_MHz": 30.7, "highest_NQR_line_MHz": 16.6}, "O1": {"Vzz_1e21_V_per_m2": 12.8, "asymmetry": 0.14, "Vzz_axis": "towards a neighbouring S", "isotope": "17O", "quadrupole_coupling_size_MHz": 7.93, "highest_NQR_line_MHz": 2.37}, "O2": {"Vzz_1e21_V_per_m2": 16.8, "asymmetry": 0.8, "Vzz_axis": "at 27° to its shortest bond (to S)", "isotope": "17O", "quadrupole_coupling_size_MHz": 10.4, "highest_NQR_line_MHz": 2.84}, "O3": {"Vzz_1e21_V_per_m2": 13.4, "asymmetry": 0.18, "Vzz_axis": "towards a neighbouring S", "isotope": "17O", "quadrupole_coupling_size_MHz": 8.28, "highest_NQR_line_MHz": 2.47}, "O4": {"Vzz_1e21_V_per_m2": 12.6, "asymmetry": 0.22, "Vzz_axis": "towards a neighbouring S", "isotope": "17O", "quadrupole_coupling_size_MHz": 7.82, "highest_NQR_line_MHz": 2.32}, "O5": {"Vzz_1e21_V_per_m2": 13.0, "asymmetry": 0.18, "Vzz_axis": "towards a neighbouring S", "isotope": "17O", "quadrupole_coupling_size_MHz": 8.08, "highest_NQR_line_MHz": 2.41}, "O6": {"Vzz_1e21_V_per_m2": 12.4, "asymmetry": 0.19, "Vzz_axis": "towards a neighbouring S", "isotope": "17O", "quadrupole_coupling_size_MHz": 7.69, "highest_NQR_line_MHz": 2.29}, "O7": {"Vzz_1e21_V_per_m2": -10.4, "asymmetry": 0.38, "Vzz_axis": "at 85° to its shortest bond (to S)", "isotope": "17O", "quadrupole_coupling_size_MHz": 6.47, "highest_NQR_line_MHz": 1.89}, "O8": {"Vzz_1e21_V_per_m2": -10.3, "asymmetry": 0.39, "Vzz_axis": "at 83° to its shortest bond (to S)", "isotope": "17O", "quadrupole_coupling_size_MHz": 6.37, "highest_NQR_line_MHz": 1.86}, "O9": {"Vzz_1e21_V_per_m2": 13.2, "asymmetry": 0.2, "Vzz_axis": "towards a neighbouring S", "isotope": "17O", "quadrupole_coupling_size_MHz": 8.16, "highest_NQR_line_MHz": 2.43}}}, "ground_state": {"method": "r²SCAN", "program": "dft", "energy_above_hull_meV_per_atom": 21, "magnetic_order": "none"}, "notes_on_the_results": {"notes": ["By Löwdin's projections, O2's p orbital along the axis of Vzz holds 1.36 electrons, and the two across it 1.77 each on average; O3's p orbital along the axis of Vzz holds 1.45 electrons, and the two across it 1.77 each on average; O9's p orbital along the axis of Vzz holds 1.45 electrons, and the two across it 1.77 each on average. These counts move charge from anions to cations, so they compare only between sites with like neighbours, and to about 0.03 electron. In our tests such counts followed large changes of a gradient, but not always those of about 10%.", "The remaining notes are on the crystal's structure and ground state.", "The crystal's relaxation moved far from the starting structure."]}, "run_times": {"this_property": ["r²SCAN single point with electric field gradients (26 atoms, 120 k-points): 19 s on 16 vCPUs (AMD EPYC).", "r²SCAN single point (26 atoms, 120 k-points): 28 s on 16 vCPUs (AMD EPYC).", "Together these used 13 vCPU-minutes."]}}